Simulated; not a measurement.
{"film": "amorphous In₂O₃", "defect": "an added O₂ molecule", "series": "O₂ molecules in amorphous In₂O₃, from site to site", "method": "Plane-wave PAW DFT in our DFT code, at the one k-point (¼, ¼, ¼) and at the film's own fixed lattice. r²SCAN found the structures, with the middle of a smooth cutoff at 330 eV in the searches and then at 540 eV. HSE06, DD-PBE0 and HISS are single points at those structures, at 510 eV. DD-PBE0 has 1/ε∞ = 0.243 of exact exchange, by the film's calculated ε∞, and HISS is a double range-separated hybrid. An even number of electrons was relaxed without spin, and then tested for a lower magnetic state in r²SCAN, but not in the hybrids. \"HSE06, relaxed\" is no single point, but has each structure converged again in HSE06. At each charge DFT relaxed starting structures about the site. Where a first round of those gave a form of the wanted sort, with an even number of electrons, a learned potential proposed more. The lowest form of that sort was taken, which needn't be the lowest in the cell. Where hops were searched, it then settled, step by step, into any lower minimum that it reaches with its charge kept, either over less than 0.2 eV or, if that minimum is no hop away, by a way no higher than its lowest hop. The film wasn't annealed about it. The two added O stay bonded: as a molecule at 0, a superoxide at −1 and a peroxide at −2. Unlike other even forms, the molecule was relaxed with spin, as a triplet, and has to keep at least 1.4 of its spin of 2 on its own atoms. Two separate added O may lie lower, and so may the charge −4, as two oxide ions. The first starts lay within about 3.5 Å of the chosen O, and were followed wherever they relaxed to. No dispersion correction was added, which would lower a molecule's energy in the film. Its turning and rattling are treated as harmonic vibrations, which is crude in a wide void. A formation energy has the Fermi level at the same method's conduction edge, counts O from ½O₂ at rest, and has Kumagai and Oba's correction for a charge's images. A level (q/q′) is the Fermi level at which those charges' lowest forms tie. Unless they say otherwise, levels are counted from the same method's conduction edge in the perfect cell, with its atoms at rest, so a positive one is in the band. The valence edge is that cell's highest filled level, and a level under it means that the holes would rather be in the band. Two charges' forms may lie at different places, and what is calculated from both then includes the energy of that move. The edges are from a 2×2×2 mesh through Γ. Electrons that spread over more than a quarter of the atoms are the band's, and give no value. Atoms' charges and spins, lengths and harmonic wavenumbers are r²SCAN's, the last with all but the defect's own atoms held. A free energy adds the ideal gases, those atoms' modes and an O₂'s spin states, less the chosen O's three modes for each O of the film that those atoms include or replace, and no other change in the film's vibrations or edges. To see whether the glass itself had relaxed, each of r²SCAN's forms was undone and relaxed, which can miss a gain. A form one hop away wasn't, and may include one. It's the end of a hop that was recorded, and others may end lower. In, Ga and Zn count as bonded to O, F or N within 2.65, 2.35 and 2.5 Å, and to Cl within 0.35 more. Two anions are bonded within 2.1 Å, or 2.3 with Cl. A metal's count of O leaves out an added O₂. Its bond to O is broken or made if it passes that length by 0.15 Å on both sides. Coordinates are in Å from the middle of the defect's anions, or from the O that has most of a lone hole, as are a form's distances to the chosen site and to other forms. The film's change leaves out any atom that is added or taken out, with its bonds.", "film's_making": "The film is modelled by 7 cubic, periodic and stoichiometric cells of 180 atoms, with no surface and no hydrogen of their own. A learned potential cooled each from a melt, at 30 K/ps from 1,900 to 700 K, at no pressure. Most compositions were cooled more slowly, but those like this one then tend to crystallise. 5 more of this film's cells were dropped for beginning to crystallise. r²SCAN relaxed the cells to zero pressure, though a cube keeps a shear stress of about 1 GPa, and aged them: it put a vacancy (neutral, and +2) or a proton at each O, or a hydride beside each metal atom, relaxed, undid that and relaxed again, and kept any form that was over 0.04 eV lower with no O–O or metal–metal bond. A wider search can still find lower ones. A sputtered or ALD film isn't made so, and its structure may differ.", "known_errors": "At 30 sites of ten such defects in three compositions, r²SCAN's search was repeated with up to twice the starts and other random shakes. Of their 55 forms, 51 kept their energy within 0.05 eV. The other four differed by 0.3 to 0.5 eV (20 to 35% of r²SCAN's mean gap), two each way, so a search can miss a lower form. In cells four times as large, relaxed again in r²SCAN at the lower cutoff and with no new search, 55 formation energies moved by 0.13 eV, and 39 levels by 0.12 (root mean squares; both about 9% of that gap). Those of charged added O, of two holes and of two trapped electrons moved by up to 0.5. At the same structures, 16 r²SCAN levels differed in VASP by 0.04 eV, and 47 formation energies by 0.08 (root mean squares; 3 and 6% of that gap). From each method's conduction edge, 27 two-electron levels of added O, and of N, F or Cl in an O's place, lay on average 0.60 eV higher in r²SCAN than in the RPA with G₀W₀'s edge, and 0.42 higher in HSE06 (20 and 14% of G₀W₀'s gap). DD-PBE0's and HISS's differed from the RPA's by 2 and 4% of it (root mean squares).", "lab_check": "No energy or level of this defect in an amorphous film was compared with a measurement, so those and their trends with composition are unchecked. We found no sound measured energy of a peroxide of In, Ga or Zn. In crystals, the enthalpies of making Li₂O₂, SrO₂ and BaO₂ from their metals' oxides and O₂ were compared with measured ones, at 298 K and with r²SCAN's harmonic modes. HSE06's were too high by 0.29 eV for each added O (a root mean square; 49% of their size), which misses our bar of 0.2 eV, DD-PBE0's by 49%, HISS's by 41% and r²SCAN's by 27%. HSE06's changes between metals were off by 17% of the measured changes, within our bar of 50%. HSE06's gap of amorphous InGaZnO₄ is 21% under measured ones, and DD-PBE0's and HISS's are 8 to 9% over.", "cell": {"atoms": "In72 O108", "side_Å": 13.59, "film's_density_g/cm³": 6.77}, "site": "cell 7, site 117, an O that was chosen beside its cell's widest void", "cell's_gap_eV": {"r²SCAN": 1.05, "HSE06": 2.04, "DD-PBE0": 2.67, "HISS": 3.0, "HSE06, relaxed": 2.14}, "calculated_static_permittivity_in_the_correction": 15.9, "charges": [{"charge": "0", "starting_structures": "28, of which 3 shared their charge with a band, or had another spin on the molecule", "it_is": "a triplet O₂ molecule", "bonds": ["O–O at 1.217 Å"], "its_anions": [{"atom": "O", "its_metals_(and_how_many_O_each_has)": "none", "Bader_charge_e": -0.03, "spin": 0.95}, {"atom": "O", "its_metals_(and_how_many_O_each_has)": "none", "Bader_charge_e": -0.13, "spin": 0.83}], "from_the_chosen_site_Å": 2.27, "film's_change": {"furthest_move": "O by 0.48 Å"}, "its_own_atoms'_wavenumbers_cm⁻¹": [1488, 216, 187, 153, 127, 86], "formation_energy_eV": {"r²SCAN": 0.42, "HSE06": 0.89, "DD-PBE0": 0.88, "HISS": 0.88, "HSE06, relaxed": 0.87}, "to_add_for_a_free_energy_eV": {"against": "0.2 bar of O₂", "100 °C": 0.62, "250 °C": 0.85}}, {"charge": "−1", "starting_structures": "14, of which 1 shared their charge with a band, or had another spin on the molecule", "it_is": "a superoxide ion", "bonds": ["O–O at 1.330 Å"], "its_anions": [{"atom": "O", "its_metals_(and_how_many_O_each_has)": "none", "Bader_charge_e": -0.31, "spin": 0.57}, {"atom": "O", "its_metals_(and_how_many_O_each_has)": "In at 2.27 Å (5 O), In at 2.46 Å (5 O)", "Bader_charge_e": -0.49, "spin": 0.38}], "from_the_chosen_site_Å": 1.95, "film's_change": {"furthest_move": "O by 0.72 Å", "move_over_0.5_Å": "1 O", "bonds_made": "1 In–O"}, "its_own_atoms'_wavenumbers_cm⁻¹": [1160, 424, 215, 210, 189, 132], "highest_filled_Kohn–Sham_level,_where_it's_over_the_valence_edge_and_lies_at_the_defect,_from_the_conduction_edge_eV": {"r²SCAN": -0.27, "HSE06": -1.38, "DD-PBE0": -2.02, "HISS": -2.47, "HSE06, relaxed": -1.29}, "formation_energy_eV": {"r²SCAN": 0.3, "HSE06": 0.56, "DD-PBE0": 0.26, "HISS": -0.01, "HSE06, relaxed": 0.51}, "of_which_the_images'_correction_in_r²SCAN_eV": 0.07, "to_add_for_a_free_energy_eV": {"against": "0.2 bar of O₂", "100 °C": 0.68}}, {"charge": "−2", "starting_structures": "40", "it_is": "a peroxide ion", "bonds": ["O–O at 1.484 Å"], "its_anions": [{"atom": "O", "its_metals_(and_how_many_O_each_has)": "In at 2.17 Å (5 O), In at 2.29 Å (5 O)", "Bader_charge_e": -0.71}, {"atom": "O", "its_metals_(and_how_many_O_each_has)": "In at 2.19 Å (5 O), In at 2.32 Å (6 O)", "Bader_charge_e": -0.73}], "from_the_chosen_site_Å": 2.82, "film's_change": {"furthest_move": "O by 1.09 Å", "move_over_0.5_Å": "2 O", "bonds_made": "2 In–O"}, "its_own_atoms'_wavenumbers_cm⁻¹": [864, 484, 405, 296, 274, 185], "highest_filled_Kohn–Sham_level,_where_it's_over_the_valence_edge_and_lies_at_the_defect,_from_the_conduction_edge_eV": {"r²SCAN": 0.09, "HSE06": -0.97, "DD-PBE0": -1.6, "HISS": -1.99}, "formation_energy_eV": {"r²SCAN": 0.67, "HSE06": 0.83, "DD-PBE0": 0.26, "HISS": -0.19}, "of_which_the_images'_correction_in_r²SCAN_eV": 0.36, "to_add_for_a_free_energy_eV": {"against": "0.2 bar of O₂", "100 °C": 0.75}}], "between_the_charges'_forms_in_r²SCAN_Å": {"0 and −1": 0.4, "0 and −2": 1.5, "−1 and −2": 1.4}, "levels_from_the_conduction_edge_eV": {"(0/−2)": {"r²SCAN": 0.13, "HSE06": -0.03, "DD-PBE0": -0.31, "HISS": -0.53}, "(0/−1)": {"r²SCAN": -0.12, "HSE06": -0.34, "DD-PBE0": -0.62, "HISS": -0.89, "HSE06, relaxed": -0.36}, "(−1/−2)": {"r²SCAN": 0.37, "HSE06": 0.27, "DD-PBE0": 0.0, "HISS": -0.18}}, "correlation_energy_U,_the_second_electron's_level_less_the_first's_eV": {"r²SCAN": 0.49, "HSE06": 0.61, "DD-PBE0": 0.62, "HISS": 0.71}, "stablest_of_these_charges_at_the_conduction_edge,_before_any_hop": {"r²SCAN": "−1", "HSE06": "−1", "DD-PBE0": "−2", "HISS": "−2"}, "those_methods_agree_on_it": false, "notes": ["At charge −1, in r²SCAN, the highest filled level lies over the conduction edge or within 0.3 eV of it, so in a larger cell the band may take its electrons.", "At charge −2, in r²SCAN, the highest filled level lies over the conduction edge or within 0.3 eV of it, so in a larger cell the band may take its electrons.", "At charge −2, relaxing in HSE06 led to another structure, with a move of 0.5 Å, so that has no value."], "note_on_the_runs": "A run of rough relaxations has up to four, with the time of all and the steps of the longest.", "run_times": ["rough r²SCAN relaxations of a search, in our DFT code, 8 runs (180 to 182 atoms): 52 to 1,659 s each on 8 vCPUs (AMD EPYC, Intel Xeon).", "rough r²SCAN relaxations of a search, in our DFT code, 27 runs (180 to 182 atoms): 104 to 1,513 s each on 4 vCPUs (AMD EPYC, Intel Xeon).", "relaxations with a learned potential, and not DFT, 2 runs (182 atoms): 8 to 10 s each on one shared H100.", "r²SCAN relaxation and single point, in our DFT code (182 atoms): 1,716 s on 16 vCPUs (Intel Xeon).", "single points in HSE06, DD-PBE0, HISS, with the search for lower states, in our DFT code, 3 runs (182 atoms): 41 to 247 s each on one H100.", "HSE06 relaxation and single point, in our DFT code, 4 runs (180 to 182 atoms): 21 to 89 s each on one H100.", "r²SCAN force constants by finite differences, in our DFT code, 4 runs (180 to 182 atoms): 1,154 to 3,664 s each on 8 vCPUs (AMD EPYC, Intel Xeon).", "r²SCAN relaxation and single point, in our DFT code, 2 runs (182 atoms): 296 to 710 s each on 8 vCPUs (AMD EPYC, Intel Xeon).", "the molecule O₂ in each method, in our DFT code (2 atoms): 53 s on one H200.", "r²SCAN relaxation and single point, in our DFT code (180 atoms): 17 s on one H200.", "single points in HSE06, DD-PBE0, HISS, with the search for lower states, in our DFT code (180 atoms): 46 s on one H200.", "single points in r²SCAN, HSE06, DD-PBE0, HISS, with the search for lower states, in our DFT code (180 atoms): 144 s on one H200.", "single points in HSE06, with the search for lower states, in our DFT code (180 atoms): 45 s on one H200."]}